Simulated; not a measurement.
{"formula": "LaCu4GeP2", "space_group": "P4/nmm", "property": "plasma frequency and Fermi velocity", "method": {"name": "r²SCAN", "program": "The DFT code and BoltzTraP2 26.3.1", "known_error": "In our tests on 28 metals, its plasma frequencies missed the measured ones by 13% in the median and were mostly too high, most of all in the magnets Fe and FeSn, at 1.7 and 2.6 times the measured."}, "notes": ["BoltzTraP2 interpolated the bands from 531 irreducible k-points. The sums over the Fermi surface are at 300 K, without spin–orbit coupling. The plasma frequency is Drude's, unscreened. All electrons are taken to have one mean free path λ, which isn't calculated. Correlations that make electrons heavier are left out."], "values": {"plasma_frequency_eV": 4.35, "rms_fermi_velocity_1e5_m_per_s": 6.46, "resistivity_times_mean_free_path_1e-16_ohm_m2": 17.8, "lowest_plasma_frequency_eV": 4.16, "highest_plasma_frequency_eV": 4.44, "resistivity_times_mean_free_path_along_best_axis_1e-16_ohm_m2": 17.4, "resistivity_times_mean_free_path_along_worst_axis_1e-16_ohm_m2": 18.6}, "structure": {"origin_choice": 2, "cell": {"a": 5.781, "c": 7.553}, "sites": [["La", "2c", 0.25, 0.25, 0.0118], ["Cu", "8j", 0.014, 0.014, 0.6792], ["Ge", "2c", 0.25, 0.25, 0.4794], ["P", "4f", 0.75, 0.25, 0.1544]], "relaxed_in": "r²SCAN", "starting_structure": "a calculated one, made by putting other elements into a structure from the Materials Project or the Crystallography Open Database and relaxing it with the learned potential PET-OMat"}, "ground_state": {"method": "r²SCAN", "program": "dft", "energy_above_hull_meV_per_atom": 57, "magnetic_order": "none"}, "notes_on_the_results": {"notes": ["The plasma frequency is 4.44 eV in the ab plane and 4.16 along c, with a root mean square of 4.35. On their own k-mesh, these sums have 0.27 states per eV and atom at the Fermi level.", "The resistivity times λ is 17.4 × 10⁻¹⁶ Ω m² in the ab plane and 18.6 along c, with a harmonic mean of 17.8."]}, "run_times": {"this_property": ["r²SCAN single point with band energies, 7 runs (16 atoms, 192 k-points): from 18 s (bands at 40 k-points) to 85 s (bands at 320 k-points) on 16 vCPUs, summing to 5.3 min.", "BoltzTraP2, band interpolation and Boltzmann transport, 4 runs (16 atoms, 7 bands): from 6 s (40 irreducible k-points) to 8 s (531 irreducible k-points) on 4 vCPUs (AMD EPYC), summing to 30 s.", "Together these used 87 vCPU-minutes."]}}